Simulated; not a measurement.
{"formula": "CsEuHgTe3", "space_group": "Cmcm", "property": "orbital make-up of the electronic states", "method": {"name": "r²SCAN+rVV10, with Löwdin's projections of the states", "program": "our DFT code", "known_error": "In our tests on 61 crystals, our DFT code and VASP agreed within 0.05 eV on a centre and 1 point on a share nine times in ten, but another choice of orbitals often changes a share by 10 to 60% of itself, and typically moves a centre by 0.1 eV, or by 0.3 for an early metal's d and 0.7 for a metal's p."}, "notes": ["Our DFT code projects the states on free atoms' orbitals, made orthogonal by Löwdin's method, and our own script averages over energy, so counts and shares are approximate.", "A shell's centre is the mean energy of the middle 80% of its filled states, over all its element's atoms, and its marks are the means around their 10% and 90% points. Its count includes its share of the bonds, so a formally empty shell has one too.", "Energies are from the Fermi level, and states are counted down to −12 eV, or −17 for Cs 5p, Eu 5d, Hg 5d, Te 5s and Te 5p. A shell may have gaps between its marks, so its centre is a mean and needn't be a level. Weight in a distant band can pull a mark far out, and the centre too.", "Densities of states are of both spins, and are converged to about 5%, except beside narrow peaks and in dips. Those at the Fermi level are averaged over about 0.1 eV, so beside a steep edge they take in its tail.", "The empty d shell of Cs isn't projected on, though those of Ca, Sr and Ba are. So the other atoms' figures take in part of that weight, and can read up to about a fifth higher than they would beside one of those three.", "The rest of the states lies in shells that aren't named, such as most elements' outer s, or in no orbital, as between the atoms. Most metals' empty p shells aren't projected on, so their neighbours' counts and shares take in part of that weight.", "The d shell of Eu is wide enough to take in part of the neighbours' states, so its weight in the filled states and at the Fermi level can be too high.", "These states are calculated without spin–orbit coupling, which would split Cs 5p, Eu 4f, Hg 5d and Te 5p.", "The remaining notes are on the crystal's structure and ground state.", "r²SCAN puts Eu's filled 4f levels too high, which narrows the gap of a compound of divalent Eu or closes it, and its volume can be 5% too small."], "caution": "The crystal's structure or ground state is in some doubt; see the notes after the results.", "values": {"filled_shells": {"Cs 5p": {"electrons_per_atom": 6.0, "centre_eV": -8.3, "lower_mark_eV": -8.5, "upper_mark_eV": -8.2}, "Eu 5d": {"electrons_per_atom": 1.8, "centre_eV": null, "lower_mark_eV": null, "upper_mark_eV": -0.8}, "Eu 4f": {"electrons_per_atom": 6.6, "centre_eV": -0.6, "lower_mark_eV": -1.0, "upper_mark_eV": -0.3}, "Hg 5d": {"electrons_per_atom": 9.9, "centre_eV": -6.72, "lower_mark_eV": -7.0, "upper_mark_eV": -6.4}, "Te 5s": {"electrons_per_atom": 1.8, "centre_eV": -10.33, "lower_mark_eV": -10.8, "upper_mark_eV": -7.7}, "Te 5p": {"electrons_per_atom": 4.7, "centre_eV": -1.45, "lower_mark_eV": -3.5, "upper_mark_eV": -0.5}}, "states_at_the_fermi_level_per_eV_per_atom": 0.58, "mean_states_per_eV_per_atom_in_ranges_from_the_fermi_level": {"−1.5 to 0 eV": 1.77, "−0.3 to 0 eV": 0.87, "0 to 0.3 eV": 0.46, "0 to 1.5 eV": 0.11}, "shares_at_the_fermi_level_percent": {"Eu 4f": 51, "Te 5p": 44, "Eu 5d": 2, "Hg 5d": 1, "the rest": 2}, "states_at_the_fermi_level_per_eV_per_atom_of_its_element": {"Eu 5d": 0.063, "Eu 4f": 1.76, "Hg 5d": 0.037, "Te 5s": 0.003, "Te 5p": 0.51}}, "structure": {"cell": {"a": 4.543, "b": 16.658, "c": 11.971}, "sites": [["Cs", "4c", 0, 0.2527, 0.25], ["Eu", "4a", 0, 0, 0], ["Hg", "4c", 0, 0.5461, 0.25], ["Te", "4c", 0, 0.9362, 0.25], ["Te", "8f", 0, 0.37, 0.5477]], "relaxed_in": "r²SCAN+rVV10", "starting_structure": "a calculated one, made by putting other elements into a structure from the Materials Project or the Crystallography Open Database and relaxing it with the learned potential PET-OMat"}, "ground_state": {"method": "r²SCAN+rVV10", "program": "our DFT code", "energy_above_hull_meV_per_atom": 15, "magnetic_order": "antiferromagnetic", "kind_of_order_is_decided_in_this_method": false}, "notes_on_the_results": {"notes": ["Part of Eu 5d lies far down, among the s bands, which pull its lower mark down to −10.4 eV, and can pull its centre too, which comes out at −3.02 eV, so neither is given as a value.", "Within 1.5 eV of the Fermi level the density of states, per eV and atom and averaged over about 0.1 eV, is highest (2.95) at −0.50 eV. It stays above half of that from −1.43 to −0.38 eV. Within 1.5 eV of the Fermi level it is lowest (0.000) at +1.10 eV.", "The remaining notes are on the crystal's structure and ground state.", "The magnetic order is undecided, since the lowest states are too close to rank with confidence.", "r²SCAN+rVV10 can choose the wrong magnetic order in a metal."]}, "run_times": {"this_property": ["Our DFT code, r²SCAN+rVV10 single point with density of states (24 atoms, 72 k-points, 360-point k-mesh for the density of states, spin-polarised): 5.2 min on 16 vCPUs (Intel Xeon)."]}}